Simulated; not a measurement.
{"formula": "Ba4B2ON4", "space_group": "Cmce", "property": "point defect", "of": {"defect": "Be on B's site"}, "method": {"name": "HSE06 supercell at one k-point, with the atoms held where r²SCAN left them after a search in PBEsol, and corrected for its size", "program": "VASP 6.6.1, with our DFT code for the band gap and the permittivities, and pydefect 0.10.1 for the correction", "known_error": "Only two deep acceptors' levels were checked, which were 0.06 and 0.13 eV deeper than measured; it binds localised holes less deeply than our study in r²SCAN, by up to 2 eV in the widest gaps."}, "notes": ["Charges from +1 to −1 were calculated, in a supercell of 66 atoms whose images lie 10.3 Å apart. There, at one mean-value k-point, away from Γ, VASP relaxed eight defect structures with PBEsol, and then, with r²SCAN, the best at each charge that the defect held. A relaxation stops, often at its first step in the second functional, once it is predicted to gain under 4 meV more in the first or 8 meV in the second, and that gain is counted. One that runs out of steps may have up to 50 meV left. The size correction (after Kumagai and Oba) uses a static permittivity of 16.3 to 18.0 by axis.", "Only the nearest neighbours are listed, so longer bonds may be left out.", "The remaining notes are on the crystal's structure and ground state.", "The gap in r²SCAN is typically 20 to 30% too narrow, by our tests."], "caution": "Some of these results are doubtful; see the notes after them.", "values": {"host_band_gap_eV": 4.0, "stable_charges": [0, -1], "further_charges_may_be_stable": true, "transition_levels": [{"charges": "0/-1", "above_valence_band_eV": 0.91, "below_conduction_band_eV": 3.09}]}, "structure": {"cell": {"a": 15.813, "b": 7.295, "c": 7.323}, "sites": [["Ba", "8d", 0.1741, 0, 0], ["Ba", "8f", 0, 0.1936, 0.3065], ["B", "8d", 0.3623, 0, 0], ["O", "4a", 0, 0, 0], ["N", "16g", 0.1342, 0.13, 0.6289]], "relaxed_in": "r²SCAN", "starting_structure": "a measured one from the Crystallography Open Database"}, "ground_state": {"method": "r²SCAN", "program": "our DFT code", "energy_above_hull_meV_per_atom": 0, "magnetic_order": "none"}, "notes_on_the_results": {"notes": ["VASP then ran HSE06 on three of the defect's structures and on the perfect cell, with the atoms held. Those are the states that were stable in r²SCAN or might become so, and the hybrid hasn't tested any other charge. The valence-band top is the perfect cell's highest level, moved by r²SCAN's step from its k-point to the true top, and the gap of 4.0 eV is HSE06's by our DFT code.", "As the Fermi level rises through the gap, the defect's charge goes from 0 to −1. (0/−1) lies 0.91 eV above the valence-band top and 3.09 eV below the conduction-band bottom. No positive state was found to be stable in the gap (but no starting structure put a second hole into the first one's distortion).", "Counting from the valence-band top, the study from r²SCAN's energies, in the same gap, has (0/−1) at 1.06 eV. That study's energy at a charge of 0 isn't plain r²SCAN's, whose self-interaction tends to spread a carrier. The trapped hole's energy is taken from its orbital, as calculated in the same structure without that carrier.", "At a charge of −1, it has 2 N at 1.50 Å, where B had 2 N at 1.34 Å. At a charge of 0, with one unpaired electron and 79% of the atoms' spin on two N, it has 2 N at 1.49 Å, where B had 2 N at 1.34 Å.", "With self-interaction taken out, the study in r²SCAN traps a hole 1.06 eV from the valence-band top, at a charge of 0. Methods can differ by half an eV or more on such a carrier, even on one structure.", "HSE06 often makes so wide a gap too narrow, by a few tenths of an eV or, in the widest, by over 2 eV, so levels may lie further from one edge or both than is given, and one just inside the true gap may be missed."]}, "run_times": {"this_property": ["Our DFT code, r²SCAN single point (22 atoms, 36 k-points): 8 s on 4 vCPUs (AMD EPYC).", "Our DFT code, HSE06 single point with band energies, 2 runs (22 atoms, 3×3×3 k-mesh): 55 s (bands at 1 k-point) and 2.9 min (bands at 2 k-points) on 16 vCPUs.", "Our DFT code, r²SCAN single point with band energies (22 atoms, 48 k-points, bands at 4 k-points): 15 s on 4 vCPUs (AMD EPYC).", "Our DFT code, r²SCAN DFPT Γ-point phonons, permittivity and Born charges with their ground state (22 atoms, 36 k-points, further k-points of its own for the field's response): 55 s on 16 vCPUs (AMD EPYC).", "pydefect, finite-size charge corrections, 14 runs: 1 to 4 s each on 4 vCPUs (AMD EPYC), summing to 36 s.", "Its runs, timed or not, include those on the perfect crystal, and the semilocal search for the defect's structures."]}}